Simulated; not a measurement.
{"formula": "Pd6Pt2Au3", "space_group": "P-1", "property": "plasma frequency and Fermi velocity", "method": {"name": "r²SCAN", "program": "The DFT code and BoltzTraP2 26.3.1", "known_error": "In our tests on 28 metals, its plasma frequencies missed the measured ones by 13% in the median and were mostly too high, most of all in the magnets Fe and FeSn, at 1.7 and 2.6 times the measured."}, "notes": ["BoltzTraP2 interpolated the bands from 13574 irreducible k-points. The sums over the Fermi surface are at 300 K, without spin–orbit coupling. The plasma frequency is Drude's, unscreened. All electrons are taken to have one mean free path λ, which isn't calculated. Correlations that make electrons heavier are left out.", "These are the figures of the magnetic order that is given, and can change much with that order.", "The remaining notes are on the crystal's structure and ground state.", "The magnetic orders were compared without spin–orbit coupling, which is strong on Pt, and can change which is lowest."], "caution": "Some of these results are doubtful; see the notes after them.", "values": {"plasma_frequency_eV": 4.27, "rms_fermi_velocity_1e5_m_per_s": 3.39, "resistivity_times_mean_free_path_1e-16_ohm_m2": 12.1, "lowest_plasma_frequency_eV": 4.07, "highest_plasma_frequency_eV": 4.54, "resistivity_times_mean_free_path_along_best_axis_1e-16_ohm_m2": 11.6, "resistivity_times_mean_free_path_along_worst_axis_1e-16_ohm_m2": 12.9, "spin_polarisation_of_current_percent": 40}, "structure": {"cell": {"a": 4.86, "b": 4.874, "c": 7.424, "alpha": 90.32, "beta": 96.28, "gamma": 99.4}, "sites": [["Pd", "2i", 0.0909, 0.1837, 0.3699], ["Pd", "2i", 0.2737, 0.5444, 0.0906], ["Pd", "2i", 0.3617, 0.7211, 0.4501], ["Pt", "2i", 0.1772, 0.3639, 0.7248], ["Au", "1a", 0, 0, 0], ["Au", "2i", 0.4528, 0.9067, 0.8114]], "relaxed_in": "r²SCAN", "starting_structure": "a calculated one from the Alexandria database"}, "ground_state": {"method": "r²SCAN", "program": "dft", "energy_above_hull_meV_per_atom": 46, "magnetic_order": "ferromagnetic"}, "notes_on_the_results": {"notes": ["The plasma frequency is 4.54 eV at 23° from the normal to the ac plane, 4.19 at 15° from the normal to the bc plane and 4.07 at 12° from [011], with a root mean square of 4.27.", "The resistivity times λ is 11.6 × 10⁻¹⁶ Ω m² at 24° from b, 11.9 at 7° from a and 12.9 at 17° from [011], with a harmonic mean of 12.1.", "The mean plasma frequency is 3.58 eV for the majority spin and 2.33 eV for the minority spin, which add in squares. In these sums the two spins have 0.24 and 0.72 states per eV and atom, with root-mean-square velocities of 5.71 and 2.13 × 10⁵ m/s. With one relaxation time, the current's spin polarisation is 40%, in favour of the majority spin.", "These figures aren't quite converged: between the two densest k-meshes that were used, the lowest, the middle and the highest plasma frequency differ by 0.12, 0.12 and 0.18 eV, and their root mean square by 3%.", "The remaining notes are on the crystal's structure and ground state.", "DFT often gives a metal weak moments that the real one lacks, so this one's may not be real.", "Spin–orbit coupling takes the ground state's density of states at the Fermi level from 1.00 to 1.29 per eV per atom. So large a change may come from a sharp peak, and is then unreliable.", "Spin–orbit coupling takes the ground state's largest spin moment from 0.39 to 0.13 μB."]}, "run_times": {"this_property": ["r²SCAN single point with band energies, 59 runs (11 atoms, 560 k-points, spin-polarised): from 43 s (bands at 396 k-points) to 4.4 min (bands at 342 k-points) on 16 vCPUs, summing to 94 min.", "BoltzTraP2, band interpolation and Boltzmann transport, 3 runs (11 atoms): from 27 s (22 bands, 226 irreducible k-points) to 31 s (23 bands, 1,711 irreducible k-points) on 4 vCPUs (AMD EPYC), summing to 85 s.", "BoltzTraP2, band interpolation and Boltzmann transport, 2 runs (11 atoms, 24 bands): 73 s (4,754 irreducible k-points) and 20 min (13,574 irreducible k-points) on 32 vCPUs (AMD EPYC).", "Together these used 37 vCPU-hours."]}}